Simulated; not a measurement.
{"formula": "VMn3Co4", "space_group": "I4/mmm", "property": "magnetic moments under pressure", "method": {"name": "r²SCAN, from cells of slightly less and more volume with the shape and atoms relaxed, at 0 K", "program": "dft", "known_error": "In our tests of r²SCAN on three strongly magnetic metals, the net moment's fall with pressure was within 12% of the measured one in two of them, but three times too small in YFe₂, and in 29 crystals whose d ln m/d ln V was 1 or more, another meta-GGA found no magnetic order in half, and typically differed by a factor of two in the rest."}, "notes": ["r²SCAN can give V, Cr or Mn moments that are too large, or that the real metal lacks, and may then make it far too soft. In one test, on ten metals in which a third or more of the atoms were of those elements and had at least 1 μB, three bulk moduli were 24 to 43% below the measured ones, and the rest within 18%.", "The remaining notes are on the crystal's structure and ground state.", "r²SCAN can give a metal moments that are too large, or that the real one lacks, and can choose the wrong order.", "r²SCAN's large moments on Mn made several metals' volumes over 5% too large in our tests."], "caution": "The crystal's structure or ground state is in some doubt; see the notes after the results.", "values": {"log_moment_slope_with_log_volume": 0.83, "hydrostatic_bulk_modulus_GPa": 177}, "structure": {"cell": {"a": 4.054, "c": 11.516}, "sites": [["V", "2a", 0, 0, 0], ["Mn", "2b", 0, 0, 0.5], ["Mn", "4e", 0, 0, 0.2514], ["Co", "8g", 0, 0.5, 0.1221]], "relaxed_in": "r²SCAN", "starting_structure": "a calculated one from the Alexandria database"}, "ground_state": {"method": "r²SCAN", "program": "dft", "energy_above_hull_meV_per_atom": 0, "magnetic_order": "ferrimagnetic"}, "notes_on_the_results": {"notes": ["With 2% less and more volume (steps of 0.02 in ln V), and the shape and atoms relaxed, in the same magnetic order, the pressure changes by +3.72 and −3.36 GPa, which is a bulk modulus of 177 GPa. Each 1% of volume changes a by 0.33% and c by 0.35%.", "The integral of the spin density's size, which is 2.26 μB per atom, changes by −1.66% when squeezed and by +1.66% when stretched, so d ln m/d ln V is 0.83. The net moment changes by −0.020 and +0.019 μB per formula unit.", "The remaining notes are on the crystal's structure and ground state.", "The crystal's relaxation moved far from the starting structure."]}, "run_times": {"this_property": ["r²SCAN relaxation in a fixed cell, 5 runs (8 atoms, 864 k-points, spin-polarised): from 11 s (1 step) to 34 s (3 steps) on 16 vCPUs (Intel Xeon), summing to 84 s."]}}